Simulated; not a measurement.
{"formula": "Hf2RuAu6", "space_group": "C2/m", "property": "relaxed structure and formation energy", "method": {"name": "r²SCAN", "program": "our DFT code", "known_error": "On alloys and other crystals with few anions or none in our tests, it missed measured formation enthalpies by 0.05 eV per atom and volumes by 1.5% on average. Its competing phases and elements may have used any of our builds. Put on one zero, their energies agreed within 0.13 meV per atom in nine of ten, but about one magnetic run in fifty ended in another state."}, "notes": ["A learned potential took the relaxation's first steps, and DFT finished it. No distortion of lower symmetry was looked for, except any that an order of spins or orbitals brings, so the crystal may be unstable against one.", "The values with spin–orbit coupling rest on a further run, with no atom moved. All the others leave it out. In our tests on six compounds, our DFT code and VASP differed by 0.01 eV per atom on average in the coupling's effect on the formation energy.", "The hull is built from a list of measured and predicted phases of these elements, in the same method. Most of those were relaxed by a learned potential and then loosely by DFT, which in a few left the potential's cell as it was.", "In our tests the cohesive energies of 22 transition metals missed by 0.4 eV per atom on average, and a compound carries its elements' errors in proportion.", "The states at the Fermi level are averaged over about 0.1 eV.", "A label such as Au1 counts that element's sites, in the structure's order.", "The formation energy is relative to hcp Hf, hcp Ru and fcc Au.", "Our list of phases has no other structure of this formula, so none was compared."], "values": {"formation_energy_eV_per_atom": -0.404, "energy_above_hull_meV_per_atom": 53, "cohesive_energy_eV_per_atom": 4.8, "band_gap_eV": 0.0, "states_at_fermi_level_per_eV_per_atom": 0.36, "unenhanced_sommerfeld_coefficient_mJ_per_K2_per_mol_of_atoms": 0.84, "density_g_per_cm3": 17.28, "volume_Å3_per_atom": 17.51, "magnetic_order": "none", "formation_energy_with_spin_orbit_eV_per_atom": -0.427, "band_gap_with_spin_orbit_eV": 0.0, "states_at_fermi_level_with_spin_orbit_per_eV_per_atom": 0.35, "dimensions_of_bonding": 3, "is_polar": false, "nearest_neighbours_Å": {"Hf–Ru": 2.69, "Au–Au": 2.79, "Hf–Au": 2.84}, "neighbours": {"Hf": "2 Ru at 2.69 Å, 9 Au at 2.84 to 3.03 Å and 1 Hf at 3.49 Å", "Ru": "4 Hf at 2.69 Å and 8 Au (4 at 2.88, 2 at 2.97 and 2 at 3.04 Å) [cuboctahedron]", "Au1": "7 Au at 2.79 to 3.12 Å, 4 Hf (2 at 2.91 and 2 at 2.99 Å) and 1 Ru at 3.04 Å [cuboctahedron]", "Au2": "8 Au at 2.81 to 3.12 Å, 3 Hf (2 at 2.86 and 1 at 3.03 Å) and 1 Ru at 2.97 Å [cuboctahedron]", "Au3": "2 Hf at 2.84 and 2.86 Å, 8 Au at 2.85 to 3.12 Å and 2 Ru at 2.88 Å [cuboctahedron]"}, "shortest_distances_of_other_pairs_Å": {"Ru–Ru": 3.85}, "lowest_mixture_of_other_formulas": [{"formula": "HfAu4", "space_group": "Pnma", "share_of_atoms": 0.833, "formation_energy_eV_per_atom": -0.433, "structure_is_by_analogy": true}, {"formula": "HfRu", "space_group": "Pm-3m", "share_of_atoms": 0.111, "formation_energy_eV_per_atom": -0.864, "structure_is_from": "the Materials Project"}, {"formula": "Ru", "share_of_atoms": 0.056}], "energy_above_that_mixture_meV_per_atom": 53}, "structure": {"cell": {"a": 13.064, "b": 3.851, "c": 6.728, "beta": 111.4}, "sites": [["Hf", "4i", 0.4448, 0, 0.7001], ["Ru", "2a", 0, 0, 0], ["Au", "4i", 0.1035, 0, 0.6629], ["Au", "4i", 0.2231, 0, 0.3365], ["Au", "4i", 0.3356, 0, 0.9988]], "relaxed_in": "r²SCAN", "before_relaxation": {"source": "a calculated one from the Alexandria database", "space_group": "C2/m", "cell": {"a": 13.132, "b": 3.891, "c": 6.775, "beta": 111.09}, "sites": [["Hf", "4i", 0.4454, 0, 0.7014], ["Ru", "2a", 0, 0, 0], ["Au", "4i", 0.1036, 0, 0.6617], ["Au", "4i", 0.2222, 0, 0.3365], ["Au", "4i", 0.3355, 0, 0.9994]]}}, "notes_on_the_results": {"notes": ["No lower state came from starting with parallel or opposed spins."]}, "run_times": {"relaxation_and_ground_state": ["The learned potential PET-MAD, first guess at the structure, which DFT may not use (9 atoms): 12 s on 4 vCPUs (Intel Xeon).", "Our DFT code, r²SCAN single point, 5 runs (9 atoms): from 14 s (225 k-points, light settings) to 21 s (72 k-points, spin-polarised) on 4 vCPUs (AMD EPYC), summing to 83 s.", "Our DFT code, r²SCAN single point, 8 runs: from 7 s (9 atoms, 225 k-points, spin-polarised, light settings) to 62 s (18 atoms, 120 k-points, spin-polarised, light settings) on 16 vCPUs, summing to 2.9 min.", "Our DFT code, r²SCAN relaxation (9 atoms, 270 k-points, 5 steps): 12 s on 16 vCPUs (AMD EPYC).", "Our DFT code, r²SCAN single point with band energies (9 atoms, 300 k-points, bands at 424 k-points): 16 s on 16 vCPUs (AMD EPYC).", "Our DFT code, r²SCAN single point with density of states (9 atoms, 135 k-points, 1,080-point k-mesh for the density of states): 8 s on 16 vCPUs (AMD EPYC).", "Our DFT code, r²SCAN+SOC single point with density of states (9 atoms, 135 k-points, 1,080-point k-mesh for the density of states): 49 s on 16 vCPUs (AMD EPYC).", "Together these used 75 vCPU-minutes."]}}